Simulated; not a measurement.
{"formula": "NaCl", "space_group": "Fm-3m", "property": "an insulator's quasiparticle gap, as photoemission measures it", "method": {"name": "G₀W₀, starting from the crystal as relaxed in r²SCAN", "program": "dft", "settings": {"start": "r²SCAN"}, "as_run": ["G₀W₀ from r²SCAN, by the DFT code, on the structure that r²SCAN relaxed in the DFT code, with the screening's full dependence on frequency and without spin–orbit coupling or phonons."], "by_quantity": ["band gap, least direct gap: G₀W₀ from r²SCAN"], "in_general": "One step of many-body perturbation theory corrects a starting functional's band edges for screened exchange and correlation. Excitons, phonons and spin–orbit coupling, which usually lower absorption edges, are left out. Started from r²SCAN it averaged 0.1 eV above 24 simple solids' measured gaps, and started from HSE06 0.3, scattering by 0.2. From r²SCAN, shallow filled d levels left gaps too narrow, by 1.4 eV in CuCl and 0.5 in ZnO, probably partly because our basis is incomplete. The DFT code calculates the quasiparticle levels. Our own scripts extrapolate them in plane waves and k-points, interpolate the corrections onto the crystal's denser bands, and for heavy atoms may estimate spin–orbit coupling from its effect in r²SCAN."}, "notes": ["G₀W₀ from r²SCAN, by the DFT code, on the structure that r²SCAN relaxed in the DFT code, with the screening's full dependence on frequency and without spin–orbit coupling or phonons."], "structure": {"cell": {"a": 5.606}, "sites": [["Na", "4a", 0, 0, 0], ["Cl", "4b", 0.5, 0.5, 0.5]], "relaxed_in": "r²SCAN", "starting_structure": "a measured one from the Crystallography Open Database"}, "values": {"band_gap_by_G₀W₀_from_r²SCAN_in_eV": 8.62, "least_direct_gap_by_G₀W₀_from_r²SCAN_in_eV": 8.62, "excess_of_the_least_direct_gap_over_the_band_gap_by_G₀W₀_from_r²SCAN_in_eV": 0}, "notes_on_the_results": {"notes": ["Band gap by G₀W₀: 8.62 eV, direct, at Γ. Other k-points, in another valley or along a flat band, lie so near an edge in energy that whether the gap is direct is too close to tell. Taken at face value, the valence band is 0.04 eV lower at a point near k = (0.18, 0.18, 0) than at Γ. Here k is in the reciprocal axes of the conventional cell.", "In r²SCAN, G₀W₀'s two edge states lie 5.97 eV apart. With bare exact exchange in place of r²SCAN's exchange and correlation they would lie 13.7 eV apart, so screening takes back 5.0 eV. The quasiparticles' weights Z are 0.82 at the top and 0.87 at the bottom.", "Convergence: 128 k-points, with the screening and the empty bands cut off at 100 eV, give an unconverged 8.31 eV. Extrapolating the mesh, from 64 and 128 points, changes that by −0.02 eV. Extrapolating the basis, by runs with harder PAW files and cutoffs of up to 600 eV on a coarser mesh, changes it by +0.33 eV. The numerical error is about ±0.06 eV, mostly from the basis."], "on_the_method": {"caveats": ["The numerical error is about ±0.06 eV, mostly from the basis."], "uncertainty_of_the_calculation": {"band gap": "0.06 eV"}}}, "run_times": {"this_calculation": ["G₀W₀@r²SCAN quasiparticle energies with their ground state, 6 runs (2 atoms): from 1 s (2×2×2 k-mesh, 108 bands, 100 eV screening cutoff) to 85 s (2×2×2 k-mesh, 1,478 bands, 600 eV screening cutoff) on 4 vCPUs (Intel Xeon), summing to 2.7 min.", "r²SCAN single point with band energies (2 atoms, 6×6×6 k-mesh, bands at 9 k-points): 3 s on 4 vCPUs (Intel Xeon).", "Together these used 11 vCPU-minutes."]}}